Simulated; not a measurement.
{"formula": "RbSrScCl6", "space_group": "P-31c", "property": "Bader charges", "method": {"name": "r²SCAN+rVV10, with Bader's analysis of the density", "program": "our DFT code", "known_error": "In our tests on over 100 crystals, our DFT code's and VASP's mean charges of an element differed by 0.01 e in the median, and by about 0.3 e at most, in perchlorates, where our DFT code's match a calculation with all the electrons."}, "notes": ["A Bader charge is not an oxidation state: in a salt it's usually smaller, and in an alloy it also counts how the atoms share the space.", "Our own script averages the atoms' charges, and gives any maximum of the density on a bond between two like atoms of a non-metal or metalloid to those atoms.", "The remaining notes are on the crystal's structure and ground state.", "The gap of a halide in r²SCAN+rVV10 is typically 25 to 35% too narrow, by our tests."], "structure": {"cell": {"a": 7.149, "c": 13.051}, "sites": [["Rb", "2b", 0, 0, 0], ["Sr", "2c", "1/3", "2/3", 0.25], ["Sc", "2d", "2/3", "1/3", 0.25], ["Cl", "12i", 0.0401, 0.3925, 0.6386]], "relaxed_in": "r²SCAN+rVV10", "starting_structure": "a calculated one from the Alexandria database"}, "values": {"mean_charges_e": {"Rb": 0.88, "Sr": 1.63, "Sc": 2.03, "Cl": -0.76}, "mean_basin_volumes_Å3": {"Rb": 28.9, "Sr": 19.1, "Sc": 9.6, "Cl": 36.4}}, "ground_state": {"method": "r²SCAN+rVV10", "program": "our DFT code", "energy_above_hull_meV_per_atom": 51, "magnetic_order": "none"}, "notes_on_the_results": {"notes": ["The basins leave out 4% of the cell, where the density is under 0.001 electrons per bohr³."]}, "run_times": {"this_property": ["Our DFT code, r²SCAN+rVV10 single point with Bader charges (18 atoms, 75 k-points): 16 s on 16 vCPUs (Intel Xeon)."]}}